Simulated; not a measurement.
{"formula": "NiRh6Pt", "space_group": "P4/mmm", "property": "plasma frequency and Fermi velocity", "method": {"name": "r²SCAN", "program": "The DFT code and BoltzTraP2 26.3.1", "known_error": "In our tests on 28 metals, its plasma frequencies missed the measured ones by 13% in the median and were mostly too high, most of all in the magnets Fe and FeSn, at 1.7 and 2.6 times the measured."}, "notes": ["BoltzTraP2 interpolated the bands from 2907 irreducible k-points. The sums over the Fermi surface are at 300 K, without spin–orbit coupling. The plasma frequency is Drude's, unscreened. All electrons are taken to have one mean free path λ, which isn't calculated. Correlations that make electrons heavier are left out.", "These are the figures of the magnetic order that is given, and can change much with that order.", "The remaining notes are on the crystal's structure and ground state.", "r²SCAN can give a metal moments that are too large, or that the real one lacks, and can choose the wrong order."], "values": {"plasma_frequency_eV": 6.68, "rms_fermi_velocity_1e5_m_per_s": 4.42, "resistivity_times_mean_free_path_1e-16_ohm_m2": 5.42, "lowest_plasma_frequency_eV": 6.15, "highest_plasma_frequency_eV": 6.93, "resistivity_times_mean_free_path_along_best_axis_1e-16_ohm_m2": 5.08, "resistivity_times_mean_free_path_along_worst_axis_1e-16_ohm_m2": 6.26, "spin_polarisation_of_current_percent": -32}, "structure": {"cell": {"a": 3.792, "c": 7.6}, "sites": [["Ni", "1a", 0, 0, 0], ["Rh", "1c", 0.5, 0.5, 0], ["Rh", "1d", 0.5, 0.5, 0.5], ["Rh", "4i", 0, 0.5, 0.2424], ["Pt", "1b", 0, 0, 0.5]], "relaxed_in": "r²SCAN", "starting_structure": "a calculated one from the Alexandria database"}, "ground_state": {"method": "r²SCAN", "program": "dft", "energy_above_hull_meV_per_atom": 45, "magnetic_order": "ferromagnetic"}, "notes_on_the_results": {"notes": ["The plasma frequency is 6.93 eV in the ab plane and 6.15 along c, with a root mean square of 6.68.", "The resistivity times λ is 5.08 × 10⁻¹⁶ Ω m² in the ab plane and 6.26 along c, with a harmonic mean of 5.42.", "The mean plasma frequency is 3.88 eV for the majority spin and 5.43 eV for the minority spin, which add in squares. In these sums the two spins have 0.59 and 0.60 states per eV and atom, with root-mean-square velocities of 3.66 and 5.05 × 10⁵ m/s. With one relaxation time, the current's spin polarisation is 32%, in favour of the minority spin."]}, "run_times": {"this_property": ["r²SCAN single point with band energies, 17 runs (8 atoms, 810 k-points, spin-polarised): from 22 s (bands at 416 k-points) to 66 s (bands at 368 k-points) on 16 vCPUs (Intel Xeon), summing to 10 min.", "BoltzTraP2, band interpolation and Boltzmann transport, 5 runs (8 atoms): from 8 s (24 bands, 75 irreducible k-points) to 89 s (26 bands, 2,907 irreducible k-points) on 4 vCPUs (AMD EPYC), summing to 2.3 min.", "Together these used 2.9 vCPU-hours."]}}